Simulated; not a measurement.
{"formula": "CsSb(PO4)2", "space_group": "P-3", "property": "orbital make-up of the electronic states", "method": {"name": "r²SCAN, with Löwdin's projections of the states", "program": "our DFT code", "known_error": "In our tests on 61 crystals, our DFT code and VASP agreed within 0.05 eV on a centre and 1 point on a share nine times in ten, but another choice of orbitals often changes a share by 10 to 60% of itself, and typically moves a centre by 0.1 eV, or by 0.3 for an early metal's d and 0.7 for a metal's p."}, "notes": ["Our DFT code projects the states on free atoms' orbitals, made orthogonal by Löwdin's method, and our own script averages over energy, so counts and shares are approximate.", "A shell's centre is the mean energy of the middle 80% of its filled states, over all its element's atoms, and its marks are the means around their 10% and 90% points. Its count includes its share of the bonds, so a formally empty shell has one too.", "What a shell has below the lowest energy that is counted, as in the 2s bands of N, O and F, is left out, so its count can be short.", "Energies are from the valence-band top, and states are counted down to −12 eV, or −17 for Cs 5p and Sb 5s. A shell may have gaps between its marks, so its centre is a mean and needn't be a level. Weight in a distant band can pull a mark far out, and the centre too.", "The shares of the highest filled and the lowest empty state are means over any states that are degenerate with them. Those within 0.3 eV can differ, since a flatter band nearby can outweigh that state.", "The rest of the states lies in shells that aren't named, such as most elements' outer s, or in no orbital, as between the atoms. Most metals' empty p shells aren't projected on, so their neighbours' counts and shares take in part of that weight.", "The empty d shell of Cs isn't projected on, so the other atoms' shares take in part of that weight.", "These states are calculated without spin–orbit coupling, which would split Cs 5p and Sb 5p.", "The remaining notes are on the crystal's structure and ground state.", "The gap in r²SCAN is typically 20 to 30% too narrow, by our tests."], "structure": {"cell": {"a": 4.851, "c": 9.269}, "sites": [["Cs", "1a", 0, 0, 0], ["Sb", "1b", 0, 0, 0.5], ["P", "2d", "1/3", "2/3", 0.3123], ["O", "2d", "1/3", "2/3", 0.1528], ["O", "6g", 0.0551, 0.3498, 0.3745]], "relaxed_in": "r²SCAN", "starting_structure": "a measured one from the Crystallography Open Database"}, "values": {"filled_shells": {"Cs 5p": {"electrons_per_atom": 6.0, "centre_eV": -5.07, "lower_mark_eV": -5.3, "upper_mark_eV": -4.0}, "Sb 5s": {"electrons_per_atom": 0.7, "centre_eV": -10.13, "lower_mark_eV": -11.3, "upper_mark_eV": -4.5}, "Sb 5p": {"electrons_per_atom": 1.1, "centre_eV": -6.88, "lower_mark_eV": -8.8, "upper_mark_eV": -2.8}, "P 3p": {"electrons_per_atom": 1.1, "centre_eV": -5.08, "lower_mark_eV": -8.3, "upper_mark_eV": -1.7}, "O 2p": {"electrons_per_atom": 5.1, "centre_eV": -2.78, "lower_mark_eV": -7.3, "upper_mark_eV": -0.3}}, "shares_within_0.3_eV_of_the_valence_band_top_percent": {"O 2p": 95, "P 3p": 1, "the rest": 3}, "shares_within_0.3_eV_of_the_conduction_band_bottom_percent": {"Sb 5s": 41, "O 2p": 30, "P 3p": 1, "the rest": 27}, "shares_of_the_highest_filled_state_percent": {"O 2p": 96, "P 3p": 1, "the rest": 3}, "shares_of_the_lowest_empty_state_percent": {"Sb 5s": 38, "O 2p": 26, "the rest": 36}}, "ground_state": {"method": "r²SCAN", "program": "our DFT code", "energy_above_hull_meV_per_atom": 0, "magnetic_order": "none"}, "notes_on_the_results": {"notes": ["The highest energy at which Cs 5p holds most of the states is −4.82 eV, and the next band begins 0.10 eV above that."]}, "run_times": {"this_property": ["Our DFT code, r²SCAN single point with density of states (12 atoms, 108 k-points, 1,014-point k-mesh for the density of states): 8 s on 16 vCPUs (AMD EPYC)."]}}